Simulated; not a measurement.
{"material": "amorphous SiO₂/largely crystalline HfO₂ with an oxide layer of 75% Sn and 25% Ga", "family": "dipole layers between amorphous silica and largely crystalline hafnia", "design": {"dopant": "Sn", "codopant": "Ga", "share": 25}, "added_cations_1e14_per_cm2": {"Ga": 1.81, "Sn": 5.44}, "method": "Learned potentials made this structure. NEP89 quenched the two films, and PET-MAD relaxed them, and then, with every mass set to 25 u, melted the middle of the stack at 5000 K, held it at 3200 K for 4.5 ps, cooled it to 1400 K in 9 ps and then to 100 K, and relaxed it. r²SCAN at 500 eV (PAW, Γ point, dipole correction) then relaxed it for up to 12 steps, towards 0.12 eV/Å. Atoms tagged 0 stayed where the potentials put them, and those tagged 2 moved as one body. The undoped stacks' and crystalline oxides' values were calculated beforehand in the DFT code, with the same PAW files. A threshold shift is the vacuum step of a blank, which is the same stack with a layer of HfO₂, less this stack's.", "check_against_measurements": "This method missed its check: for six elements, differences between mean shifts were 0.32 V off, where 0.25 was allowed and predicting no change gives 0.44. That supports a large change's direction, and not its size. The other quantities are unchecked. No measured shift was compared for Ga. No measured shift was compared for Sn.", "limits": "There is no silicon channel, gate metal or fixed charge, and the layer was put at the interface by hand. The potentials have no explicit long-range electrostatics. PET-MAD's energies favour large dipoles more than r²SCAN's do, so it probably exaggerates differences between layers. The slab's free faces can set its gap. The melt's height is fixed by an assumed volume for each oxide, which the added thickness mostly repeats.", "note": "This is one small glass. Its step scatters from glass to glass by 0.6 to 1.2 V, depending on the layer, so only the mean of many is a prediction. A state's shares are as the DFT code divides it among the atoms, and another division would give other shares.", "zero_of_the_shifts": "The blank only adds HfO₂ to HfO₂, which should shift nothing, yet its vacuum step lies 0.26 ± 0.05 V from that of the stack with no layer, for an unknown cause. So the zero of these shifts is unsure by about that much, and those from the blank were mostly more negative than the measured ones.", "threshold_shift_of_all_cells_V": {"mean": 0.114, "standard_error": 0.069, "cells": 120, "mean_from_the_stack_with_no_layer": 0.375}, "r2SCAN": {"vacuum_step_hafnia_less_silica_eV": -2.569, "slab_gap_eV": 1.941, "highest_filled_state_shares": {"O": 0.94, "Si": 0.02, "Hf": 0.0, "Sn": 0.0, "Ga": 0.03}, "lowest_empty_state_shares": {"O": 0.58, "Si": 0.04, "Hf": 0.03, "Sn": 0.33, "Ga": 0.01}, "threshold_shift_V": 1.594, "largest_force_left_eV_per_angstrom": 0.236, "dopants": {"Ga": {"effective_coordination_number": 3.98, "oxygen_bond_angstrom": 1.873, "share_of_its_oxygens_on_Si": 0.67, "share_of_its_oxygens_on_Hf": 0.22}, "Sn": {"effective_coordination_number": 4.53, "oxygen_bond_angstrom": 1.998, "share_of_its_oxygens_on_Si": 0.5, "share_of_its_oxygens_on_Hf": 0.38}}, "Si_O_Si_bridges": 39, "oxygens_on_one_Si": 18, "O_O_bonds": 0}, "structure_from_the_learned_potentials": {"cell_angstrom": [10.5, 10.5, 29.0], "elements": "O O O O O O Si O Si Si Si O O O O O Si Si Si O O O O O O Si Si Si O O O Si O O O O Si O O O O Si O O O O Si Si O O Si Si O O Si O O O O O Si Si Si Si O O O Si O O O Si O O Hf O O Hf O Hf O O O Hf O Hf O O O O Hf O Hf Hf Hf Hf O O O O O O Hf O O O Hf O Hf O O O O Hf O O Hf Hf O O O Hf O O Hf O Hf O O O Hf Hf O O O Hf Hf O O O O Hf O O O Sn Sn Sn O O O O O O O O Sn O O O Ga O O Sn Sn Ga O", "tags": "10111001101101000101001001100010000101111001000010001111001111100101010121112212222122111221211121121122211112112222121221122112211122122111222111111111111111111111111", "positions_angstrom": [[8.065, 2.603, 9.903], [5.072, 6.774, 6.487], [4.784, 6.949, 9.952], [8.305, 4.327, 11.851], [1.025, 8.206, 11.92], [7.881, 7.636, 6.15], [1.552, 8.604, 6.492], [6.514, 8.723, 10.96], [4.159, 5.426, 9.814], [4.148, 9.952, 6.325], [10.443, 8.298, 15.235], [5.069, 4.786, 16.133], [2.979, 3.093, 6.394], [7.473, 7.846, 15.728], [3.766, 5.393, 8.217], [9.77, 1.144, 8.582], [4.413, 2.364, 6.626], [7.688, 9.819, 11.15], [8.202, 1.289, 8.986], [2.988, 5.151, 10.922], [1.189, 4.68, 7.976], [5.832, 3.13, 6.318], [0.626, 0.218, 12.539], [2.469, 7.542, 7.357], [9.342, 5.638, 5.429], [0.559, 6.674, 11.625], [8.042, 6.512, 15.001], [9.357, 4.074, 5.876], [6.7, 7.83, 8.342], [0.802, 9.751, 7.356], [0.937, 6.506, 10.042], [0.252, 5.694, 8.837], [4.373, 0.968, 5.778], [9.897, 6.681, 7.837], [2.63, 5.498, 5.894], [7.2, 6.338, 10.655], [3.447, 0.871, 8.779], [10.319, 2.756, 11.204], [0.761, 9.943, 9.974], [5.164, 4.238, 10.336], [9.46, 6.673, 11.803], [7.42, 2.819, 6.598], [1.883, 1.278, 8.596], [1.958, 0.472, 15.408], [0.444, 3.66, 5.788], [4.423, 2.023, 8.214], [1.805, 4.212, 6.519], [0.62, 0.262, 8.595], [9.184, 9.247, 11.314], [3.784, 10.035, 7.918], [9.432, 7.019, 6.297], [6.34, 7.835, 6.764], [7.488, 6.272, 13.473], [9.679, 4.73, 9.606], [6.302, 7.474, 9.923], [4.644, 4.298, 13.525], [8.34, 2.939, 5.19], [7.462, 1.465, 7.531], [2.758, 5.411, 15.071], [3.745, 0.558, 10.356], [3.816, 0.978, 11.913], [8.053, 5.93, 11.969], [3.985, 4.343, 14.992], [3.541, 6.37, 6.942], [8.438, 3.956, 7.274], [7.575, 0.038, 9.706], [2.795, 9.296, 5.62], [9.089, 3.632, 10.61], [5.598, 9.187, 6.2], [9.472, 9.559, 15.007], [0.24, 7.899, 5.753], [0.263, 9.553, 11.455], [7.7, 3.139, 21.792], [3.466, 6.53, 18.051], [2.387, 6.451, 19.711], [1.18, 4.636, 19.386], [7.699, 10.14, 21.793], [3.861, 1.386, 22.289], [8.72, 1.346, 16.564], [1.196, 6.635, 23.384], [7.744, 1.388, 23.75], [10.228, 6.637, 21.991], [10.227, 3.136, 21.993], [4.97, 1.395, 18.405], [2.491, 4.885, 23.761], [1.196, 3.135, 23.385], [0.558, 6.951, 19.239], [3.239, 8.399, 19.933], [7.398, 2.915, 14.36], [7.743, 4.887, 23.748], [6.451, 3.134, 23.379], [8.77, 8.472, 20.174], [9.113, 4.886, 22.277], [2.364, 3.079, 19.617], [4.876, 5.02, 18.062], [7.323, 10.059, 19.668], [0.05, 1.385, 23.805], [0.598, 9.971, 18.701], [0.305, 4.989, 16.514], [5.304, 1.384, 23.81], [8.855, 1.37, 19.949], [1.384, 8.277, 14.513], [1.197, 10.134, 23.385], [0.049, 4.886, 23.807], [2.45, 6.638, 21.803], [1.129, 2.312, 17.51], [10.062, 5.173, 18.304], [3.58, 10.372, 18.19], [10.078, 1.265, 18.275], [10.226, 10.135, 21.994], [8.835, 4.859, 20.152], [3.682, 1.398, 20.161], [4.974, 10.135, 21.998], [6.45, 6.634, 23.378], [2.491, 1.388, 23.762], [5.303, 8.384, 23.81], [2.922, 9.496, 14.728], [9.114, 1.386, 22.277], [9.003, 3.369, 18.086], [2.448, 3.14, 21.802], [7.701, 6.639, 21.792], [7.264, 6.687, 19.655], [6.257, 0.219, 15.133], [2.491, 8.387, 23.759], [3.863, 8.385, 22.288], [8.68, 6.702, 18.229], [4.63, 8.435, 17.993], [5.303, 4.885, 23.81], [7.743, 8.386, 23.747], [6.331, 4.807, 19.571], [2.298, 10.341, 19.717], [7.585, 3.182, 19.64], [0.049, 8.384, 23.807], [4.974, 3.135, 21.998], [5.936, 6.816, 18.071], [6.45, 10.134, 23.379], [9.114, 8.385, 22.277], [2.775, 2.286, 12.107], [0.278, 8.026, 16.767], [6.167, 8.462, 19.909], [4.975, 6.634, 21.996], [3.861, 4.885, 22.289], [2.448, 10.141, 21.803], [3.631, 4.856, 20.161], [8.617, 9.832, 17.979], [7.816, 3.175, 16.256], [7.786, 9.881, 16.064], [6.506, 1.395, 13.582], [3.846, 3.119, 18.222], [1.06, 5.562, 12.719], [5.179, 1.829, 12.213], [8.028, 5.159, 15.923], [3.486, 2.84, 15.403], [1.092, 1.547, 19.896], [3.641, 10.301, 12.993], [9.726, 6.836, 14.716], [0.868, 2.144, 12.663], [7.557, 0.286, 12.411], [6.447, 2.869, 17.736], [0.767, 3.099, 14.409], [4.109, 3.97, 11.851], [6.313, 1.401, 19.873], [6.102, 10.124, 17.864], [0.86, 5.292, 14.66], [9.919, 8.349, 18.474], [1.852, 2.227, 15.835], [4.061, 8.685, 16.141]]}, "structure_after_r2SCAN": {"cell_angstrom": [10.5, 10.5, 29.0], "elements": "O O O O O O Si O Si Si Si O O O O O Si Si Si O O O O O O Si Si Si O O O Si O O O O Si O O O O Si O O O O Si Si O O Si Si O O Si O O O O O Si Si Si Si O O O Si O O O Si O O Hf O O Hf O Hf O O O Hf O Hf O O O O Hf O Hf Hf Hf Hf O O O O O O Hf O O O Hf O Hf O O O O Hf O O Hf Hf O O O Hf O O Hf O Hf O O O Hf Hf O O O Hf Hf O O O O Hf O O O Sn Sn Sn O O O O O O O O Sn O O O Ga O O Sn Sn Ga O", "tags": "10111001101101000101001001100010000101111001000010001111001111100101010121112212222122111221211121121122211112112222121221122112211122122111222111111111111111111111111", "positions_angstrom": [[8.094, 2.602, 9.916], [5.072, 6.774, 6.487], [4.766, 7.015, 9.958], [8.309, 4.392, 11.794], [1.001, 8.249, 11.89], [7.881, 7.636, 6.15], [1.552, 8.604, 6.492], [6.543, 8.731, 10.992], [4.231, 5.465, 9.784], [4.148, 9.952, 6.325], [10.457, 8.501, 14.925], [5.212, 4.985, 15.932], [2.979, 3.093, 6.394], [7.532, 8.217, 15.307], [3.766, 5.393, 8.217], [9.77, 1.144, 8.582], [4.413, 2.364, 6.626], [7.638, 9.902, 11.224], [8.202, 1.289, 8.986], [3.148, 5.084, 10.959], [1.189, 4.68, 7.976], [5.832, 3.13, 6.318], [0.895, 0.217, 12.464], [2.469, 7.542, 7.357], [9.342, 5.638, 5.429], [0.554, 6.745, 11.508], [8.088, 6.799, 14.74], [9.357, 4.074, 5.876], [6.7, 7.83, 8.342], [0.802, 9.751, 7.356], [1.017, 6.539, 9.969], [0.252, 5.694, 8.837], [4.373, 0.968, 5.778], [9.897, 6.681, 7.837], [2.63, 5.498, 5.894], [7.209, 6.356, 10.516], [3.447, 0.871, 8.779], [10.26, 2.682, 11.354], [0.698, 9.892, 9.935], [5.348, 4.342, 10.201], [9.455, 6.754, 11.606], [7.42, 2.819, 6.598], [1.883, 1.278, 8.596], [1.813, 0.795, 14.953], [0.444, 3.66, 5.788], [4.423, 2.023, 8.214], [1.805, 4.212, 6.519], [0.62, 0.262, 8.595], [9.165, 9.441, 11.499], [3.784, 10.035, 7.918], [9.432, 7.019, 6.297], [6.34, 7.835, 6.764], [7.467, 6.404, 13.285], [9.772, 4.685, 9.651], [6.291, 7.529, 9.904], [4.94, 3.878, 13.476], [8.34, 2.939, 5.19], [7.462, 1.465, 7.531], [2.965, 5.297, 14.739], [3.69, 0.477, 10.323], [3.85, 1.058, 11.791], [8.065, 5.99, 11.816], [4.196, 4.265, 14.885], [3.541, 6.37, 6.942], [8.438, 3.956, 7.274], [7.573, 0.064, 9.751], [2.795, 9.296, 5.62], [9.127, 3.606, 10.638], [5.598, 9.187, 6.2], [9.619, 9.819, 14.489], [0.24, 7.899, 5.753], [0.264, 9.613, 11.445], [7.438, 3.638, 21.428], [3.2, 7.034, 17.698], [2.116, 6.944, 19.352], [0.929, 5.129, 19.077], [7.437, 10.639, 21.429], [3.599, 1.884, 21.926], [8.962, 1.743, 16.163], [0.934, 7.133, 23.021], [7.482, 1.886, 23.386], [9.966, 7.135, 21.627], [9.965, 3.635, 21.629], [4.744, 1.894, 18.021], [2.229, 5.384, 23.397], [0.934, 3.633, 23.021], [0.273, 7.446, 18.949], [3.021, 8.91, 19.595], [7.65, 3.195, 14.04], [7.481, 5.385, 23.384], [6.188, 3.632, 23.015], [8.521, 8.982, 19.821], [8.851, 5.384, 21.913], [2.144, 3.577, 19.26], [4.633, 5.567, 17.743], [7.047, 10.56, 19.317], [-0.212, 1.883, 23.442], [0.334, 10.451, 18.363], [0.455, 5.454, 16.335], [5.042, 1.882, 23.447], [8.606, 1.811, 19.589], [1.482, 8.291, 14.426], [0.934, 10.632, 23.022], [-0.213, 5.384, 23.443], [2.188, 7.137, 21.44], [1.178, 2.718, 17.33], [9.842, 5.683, 17.944], [3.247, 10.919, 17.784], [9.958, 1.787, 18.006], [9.964, 10.633, 21.63], [8.574, 5.366, 19.777], [3.434, 1.882, 19.793], [4.712, 10.633, 21.634], [6.188, 7.132, 23.015], [2.229, 1.887, 23.398], [5.041, 8.882, 23.446], [2.857, 9.74, 14.487], [8.852, 1.884, 21.914], [8.95, 3.782, 17.799], [2.186, 3.638, 21.438], [7.439, 7.137, 21.428], [7.041, 7.138, 19.301], [6.367, 0.809, 15.059], [2.229, 8.886, 23.395], [3.601, 8.883, 21.924], [8.437, 7.19, 17.874], [4.429, 8.951, 17.806], [5.041, 5.383, 23.446], [7.48, 8.885, 23.383], [6.107, 5.239, 19.136], [2.052, 10.849, 19.354], [7.375, 3.605, 19.273], [-0.213, 8.882, 23.443], [4.712, 3.633, 21.634], [5.707, 7.325, 17.736], [6.188, 10.632, 23.016], [8.852, 8.883, 21.913], [2.811, 2.315, 12.092], [0.074, 8.444, 16.501], [5.941, 8.902, 19.621], [4.713, 7.132, 21.632], [3.599, 5.383, 21.925], [2.186, 10.639, 21.439], [3.387, 5.389, 19.811], [8.268, 10.216, 17.544], [7.846, 3.475, 15.954], [7.963, 10.248, 15.499], [6.417, 1.863, 13.369], [3.717, 3.691, 17.961], [1.058, 5.63, 12.575], [5.222, 1.975, 11.788], [8.145, 5.494, 15.763], [3.736, 2.806, 15.515], [0.845, 2.039, 19.65], [3.906, 10.46, 12.945], [9.744, 7.071, 14.429], [0.946, 2.145, 12.754], [7.341, 0.37, 12.476], [6.486, 3.053, 17.39], [0.903, 3.346, 14.347], [4.362, 3.889, 11.705], [6.047, 1.927, 19.579], [5.729, 10.6, 17.738], [1.034, 5.521, 14.498], [9.645, 8.845, 18.144], [1.946, 2.441, 15.711], [4.017, 9.134, 15.894]]}, "run_times": ["melt and quench of 2 cells with the learned potential PET-MAD, 64 runs (167 atoms): 2,105 to 6,058 s each on 4 vCPUs (AMD EPYC, Intel Xeon).", "r²SCAN relaxation, 128 runs (167 atoms): 113 to 1,350 s each on 16 vCPUs (AMD EPYC, Intel Xeon).", "HSE06 single point, 4 runs (167 atoms): 551 to 1,048 s each on 16 vCPUs (Intel Xeon)."]}